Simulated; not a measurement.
{"formula": "Zr3CoIr2Ga2Al", "space_group": "Amm2", "property": "magnetic ground state among collinear orders", "method": {"name": "r²SCAN", "program": "dft", "known_error": "On metals of V to Ni other than oxides and halides in our tests, it told rightly whether a magnet has a net moment or is an antiferromagnet in 82 of 96, made strong magnets' net moments 14% too large on average, and gave moments to 13 of 22 that have no magnetic order. Its competing phases and elements may have used any of our builds. Put on one zero, their energies agreed within 0.13 meV per atom in nine of ten, but about one magnetic run in fifty ended in another state."}, "notes": ["The moments are spins alone, and a site's is that within a sphere whose radius is about 0.4 of its atom's shortest bond.", "A label such as Zr1 counts that element's sites, in the structure's order.", "The values with spin–orbit coupling rest on a further run, with no atom moved and the spins started along c. All the others leave it out.", "The polarisation is averaged over about 0.1 eV.", "Moments that are too large can reverse the polarisation's sign, as they do in iron.", "r²SCAN puts the magnetic metals Cr, Fe and Co too low in energy beside many of their compounds, so one that has been made can seem unstable, most of all where that element is among its competing phases.", "In our tests r²SCAN made most magnetic metals' net moments too large, a few by over half. A weak moment can be several times too large, and even a large one may not be real."], "caution": "Some of these results are doubtful; see the notes after them.", "values": {"magnetic_order": "ferromagnetic", "kind_of_order_is_decided_in_this_method": false, "net_moment_μB_per_formula_unit": 0.75, "magnetisation_T": 0.058, "site_moments_μB": {"Zr1": -0.03, "Co": 0.95}, "spin_polarisation_at_fermi_level_percent": 4, "with_spin_orbit": {"sizes_of_spin_moments_μB": {"Co": 0.93}, "net_spin_moment_μB_per_formula_unit": 0.75}, "without_it_on_the_same_k_points": {"sizes_of_spin_moments_μB": {"Co": 0.95}, "net_spin_moment_μB_per_formula_unit": 0.8}, "list_of_orders": [{"order": "parallel spins", "energy_meV_per_magnetic_atom": 0}, {"order": "spins opposed in none of the Co–Co pairs at 3.32 Å, all at 7.20 Å and half at 7.23 Å", "energy_meV_per_magnetic_atom": 3.0}, {"order": "spins opposed in none of the Co–Co pairs at 3.32 Å, none at 7.20 Å and all at 7.23 Å", "energy_meV_per_magnetic_atom": 3.8}, {"order": "spins opposed in half of the Co–Co pairs at 3.32 Å, none at 7.20 Å and all at 7.23 Å", "energy_meV_per_magnetic_atom": 45}, {"order": "spins opposed in all of the Co–Co pairs at 3.32 Å, none at 7.20 Å and none at 7.23 Å (0.7 μB on Co)", "energy_meV_per_magnetic_atom": 127}]}, "structure": {"cell": {"a": 3.289, "b": 12.587, "c": 7.229}, "sites": [["Zr", "2a", 0, 0, 0], ["Zr", "4d", 0, 0.1972, 0.4176], ["Co", "2a", 0, 0, 0.6122], ["Ir", "4e", 0.5, 0.1647, 0.1158], ["Ga", "4e", 0.5, 0.1307, 0.7411], ["Al", "2b", 0.5, 0, 0.3528]], "relaxed_in": "r²SCAN", "starting_structure": "a calculated one from the Open Quantum Materials Database"}, "ground_state": {"method": "r²SCAN", "program": "dft", "energy_above_hull_meV_per_atom": 17}, "notes_on_the_results": {"notes": ["By their coarse meshes of k-points, the list's energies can be several meV off.", "The magnetic order is undecided, since the lowest states are too close to rank with confidence. One of them has opposed spins and no net moment, and the values are for another.", "This is the lowest state found from nine collinear starts. The list's distances and energies, per Co, are from rougher runs with fewer k-points, on the structure relaxed from parallel spins. With the two compared states relaxed and with the full k-points, the best other state lies 3.9 meV per Co higher. The list leaves out further states, from +45 up."]}}